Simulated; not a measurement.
{"material": "amorphous Ti₅₁Si₃₅Ta₁₄ oxide", "nominal_atomic_percent": {"O": 67.43, "Si": 11.4, "Ta": 4.56, "Ti": 16.61}, "how_its_cells_were_made": "The learned potential PET-MAD-S 1.6 cooled 6 melts of about 101 atoms (starting temperature 3500 to 4400 K) at 76 to 97 K/ps, with its pressure corrected to DFT's, to 45% of their starting temperature, and then to 300 K in a few ps. VASP, in r²SCAN+rVV10 without spin, then relaxed each glass's atoms and volume at 0 K. Springs kept the hot anions from pairing. So fast a quench leaves more disorder than a real glass has, and the composition may really crystallise or unmix.", "cell": "Number 2 of 6. One cell's values scatter about the glass's.", "atoms_in_the_cell": {"O": 69, "Si": 11, "Ta": 6, "Ti": 16}, "structure": {"method": "A learned potential's quench, last relaxed in r²SCAN+rVV10 by our DFT code.", "cubic_cell_side_angstrom": 10.94, "positions_angstrom": {"O": [[4.91, 8.14, 8.88], [3.7, 4.88, 1.11], [5.31, 2.4, 4.48], [1.3, 10.32, 9.21], [6.57, 9.37, 6.84], [10.01, 1.17, 8.08], [10.06, 5.9, 7.16], [8.11, 10.18, 8.87], [4.5, 10.19, 2.48], [6.57, 4.07, 1.5], [8.99, 3.52, 7.64], [4.85, 10.54, 5.28], [1.36, 8.2, 0.07], [0.14, 9.94, 4.63], [9.49, 4.49, 2.46], [4.82, 5.32, 4.93], [4.31, 7.92, 4.24], [7.11, 5.13, 8.99], [0.99, 1.36, 0.41], [2.43, 9.36, 5.59], [1.01, 0.53, 6.53], [10.05, 4.42, 4.82], [10.23, 1.74, 2.42], [1.34, 7.02, 8.36], [0.5, 3.03, 6.78], [5.62, 6.27, 10.82], [0.47, 8.91, 7.12], [8.03, 6.89, 2.53], [6.98, 8.58, 4.29], [4.95, 3.45, 10.21], [3.71, 7.64, 1.06], [9.91, 1.72, 5.28], [5.58, 2.75, 7.85], [3.12, 6.12, 9.94], [0.47, 5.38, 10.18], [7.37, 2.0, 9.48], [5.55, 6.28, 2.56], [9.45, 0.51, 0.15], [3.44, 1.33, 9.42], [8.35, 6.27, 5.07], [8.93, 8.29, 7.05], [8.59, 5.64, 0.34], [10.68, 7.4, 4.74], [10.67, 7.01, 2.38], [9.09, 9.18, 2.98], [9.74, 3.11, 10.54], [2.09, 8.86, 2.7], [6.85, 9.14, 1.59], [7.06, 0.86, 5.64], [6.71, 0.66, 2.93], [1.64, 5.91, 5.91], [3.52, 3.13, 6.15], [4.67, 5.3, 7.7], [7.36, 7.9, 9.16], [5.48, 0.24, 7.88], [5.75, 10.64, 10.34], [2.99, 10.15, 0.47], [7.86, 2.75, 3.93], [9.98, 8.37, 9.53], [2.8, 0.64, 4.04], [0.89, 4.36, 1.61], [0.16, 10.21, 1.77], [1.94, 3.53, 4.28], [3.59, 2.88, 2.46], [2.07, 4.49, 8.2], [6.46, 6.83, 6.89], [5.33, 1.55, 0.73], [7.03, 4.22, 6.37], [2.92, 5.96, 3.29]], "Si": [[10.72, 1.58, 6.68], [4.04, 6.26, 0.3], [6.72, 1.64, 4.23], [1.0, 9.96, 6.0], [10.66, 0.73, 1.24], [8.71, 8.68, 8.61], [4.45, 6.37, 3.74], [1.75, 5.69, 9.22], [2.51, 8.73, 1.1], [6.0, 10.8, 6.35], [7.65, 8.48, 2.83]], "Ta": [[10.18, 4.66, 0.51], [1.9, 4.12, 6.33], [6.17, 9.51, 8.88], [3.62, 9.67, 4.14], [5.28, 1.68, 9.52], [10.93, 8.82, 3.11]], "Ti": [[3.43, 2.25, 4.24], [5.16, 4.21, 6.36], [7.54, 7.8, 5.89], [9.57, 6.04, 3.53], [4.97, 3.33, 1.08], [0.29, 7.07, 6.47], [9.14, 1.55, 9.65], [9.63, 2.79, 3.79], [8.95, 4.78, 6.25], [5.88, 10.74, 1.55], [6.9, 5.83, 1.27], [7.28, 3.57, 8.22], [0.79, 8.58, 9.3], [2.38, 4.4, 2.55], [5.84, 6.44, 8.57], [2.18, 0.42, 10.36]]}}, "density": {"method": "The volume that VASP's r²SCAN+rVV10 gave after the learned potential's quench.", "known_error": "It was 4% from the measured density (root mean square) in 45 oxide glasses and dense films.", "g_per_cm3": 4.14}, "thermal_conductivity": {"method": "Calculated by the harmonic theory of Allen and Feldman, in r²SCAN+rVV10 without spin, by our plane-wave PAW DFT code. That relaxed the cell's atoms again at its volume, to 0.003 eV/Å, and found its force constants by perturbation theory, at 500 eV and Γ. They were interpolated to 4×4×4 wavevectors, with the long-ranged forces of the Born charges. A mode's diffusivity sums its couplings to the others by the heat flux, and we gave that sum's delta function a Gaussian's standard deviation of 1.3 meV, which is four spacings of the lower half of the modes. The modes have Bose–Einstein statistics, and the structure is frozen at every temperature. Anharmonicity, the long free paths of sound waves, any electrons' heat and a film's interfaces are left out.", "known_error": "It usually reads low, and it failed its check on films. For about 55 bulk oxide glasses at room temperature, it gave a median 0.8 of the measured value, and 0.65 to 1.1 for eight in ten. About a quarter of those were measured as diffusivities, which we multiplied by our own heat capacities. For 19 oxide and nitride films the median was 0.8 too, but that range was 0.5 to 1.6, and it predicted the changes between one laboratory's films no better than assuming none. In–Zn and In–Ga–Zn oxides read 0.45 to 0.75, and no oxide of Hf or Zr could be checked. Other temperatures are nearly unchecked, and the cold values can be much lower still, as Si₃N₄'s was at 100 K.", "cautions": ["Some of these results are doubtful; see the notes after them."], "at_300_k_w_per_m_k": 0.799, "along_x_y_and_z_at_300_k_w_per_m_k": [0.784, 0.806, 0.805], "by_temperature_w_per_m_k": {"100 K": 0.389, "150 K": 0.541, "200 K": 0.652, "250 K": 0.735, "300 K": 0.799, "400 K": 0.885, "500 K": 0.937, "600 K": 0.97}, "notes_on_the_results": {"cautions": ["In this cell, some interpolated modes away from Γ are imaginary, and are left out."]}}, "dielectric_response": {"method": "Perturbation theory in r²SCAN+rVV10 by our DFT code, on a shifted 2×2×2 mesh, with the ions' part from the harmonic modes at Γ. One soft mode can dominate that part in a cell.", "known_error": "These weren't themselves checked against measurements. In 356 oxide cells both constants were a median 2% above those of a method in VASP, whose static constant erred by about 25% against measured oxides. That one was 1.6 to 1.8 times too high for five of nine films with much La or Zr, and only 0.4 to 0.6 of the four highest measured constants, those of Nb₂O₅, SrTa₂O₆, LaLuO₃ and a bismuth borate.", "electronic_dielectric_constant": 3.87, "static_dielectric_constant": 14.9, "mean_born_charges_e": {"O": -2.22, "Si": 3.95, "Ta": 6.1, "Ti": 4.58}}, "run_times": ["r²SCAN+rVV10 relaxation, perturbation theory with a field and Allen–Feldman sums in our DFT code (102 atoms): 526 s on 16 vCPUs (AMD EPYC)."]}